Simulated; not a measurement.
{"material": "amorphous La₆₁Hf₂₀Sr₁₉ oxide", "family": "amorphous high-κ oxides", "design": {"base": "La", "second": "Hf", "second_percent": 20, "third": "Sr", "third_percent": 19, "fourth": null, "fourth_percent": 0, "nitrogen": 0}, "nominal_atomic_percent": {"Hf": 7.98, "La": 24.35, "O": 60.08, "Sr": 7.58}, "method": "One cell of this glass, which learned potentials quenched from the melt and DFT then relaxed. One cell's values scatter about the glass's. Springs kept the hot anions from pairing. So fast a quench leaves more disorder than a real glass has, and the composition may really crystallise or unmix. VASP then calculated the cells in r²SCAN+rVV10 at one k-point, without spin. A cell counts as relaxed if no force is over 0.15 eV/Å. A learned potential proposes how the ions follow a strain or a field, and directions in which it slides are pinned. That can leave one cell's modulus a fifth too high. The moduli are Voigt's averages, an upper bound. Neighbours are counted within 1.32 times the cation's usual distance to its three nearest anions, and their means are over the cations. The mean bond length averages each kind of bond's median. The formation energy is from the elements' crystals and molecules, whose runs had their own cutoff and k-meshes, with no correction. The electrons' responses are plain r²SCAN's. The spectrum is of independent electrons on a finer mesh, with the empty bands raised by HSE06's shift. Tauc's line is fitted where α is 30,000 to 200,000 per cm, and no gap is given where it ends well below the cells' lowest transitions. The index is at 633 nm, from ε∞ in a finite field, with that spectrum's dispersion.", "check_against_measurements": {"summary": "Against measurements on dense films and bulk glasses of oxides and oxynitrides, this method's mean error, and its root-mean-square error in a change, were: density 1% low and 5% (45 cases); Young's modulus 18% low and 21% (29 cases); index 1% high and 3% (34 cases); dielectric constant κ 3% low and 37% (76 cases); Tauc gap 13% low and 23% (31 cases, and 1 with no value). Over amorphous materials of all sorts, they were 1% high and 2% for 50 bond lengths, and 1% high and 13% for 53 coordination numbers. No formation energy or thermal conductivity was compared.", "properties": {"density": {"bar": "met", "least_change_taken_as_resolved": "12%"}, "Young's modulus": {"bar": "missed, with an error in a change of 21% (23% among films), against a bar of 11% and 64% for predicting no change", "least_change_taken_as_resolved": "26%"}, "refractive index": {"bar": "missed, with an error in a change of 4.1% among films, against a bar of 3.5% and 19% for predicting no change", "least_change_taken_as_resolved": "7%"}, "dielectric constant κ": {"bar": "missed, with an error in a change of 37% (45% among films), against a bar of 15% and 90% for predicting no change", "least_change_taken_as_resolved": "57%"}, "Tauc gap": {"bar": "missed, with an error in a change of 23%, against a bar of 9% and 39% for predicting no change", "least_change_taken_as_resolved": "26%"}, "mean bond length": {"bar": "missed, with an error in a change of 2.7% among films, against a bar of 2% and 22% for predicting no change", "least_change_taken_as_resolved": "4%"}, "mean coordination number": {"bar": "missed, with an error in a change of 13% (15% among films), against a bar of 10% and 69% for predicting no change", "least_change_taken_as_resolved": "17%"}}}, "known_limit": "In the comparison with measurements, five of nine films with much La or Zr had a calculated κ of 1.6 to 1.8 times the measured one, though two of LaLuO₃ had a third too little. So a rise in κ that comes from adding either may not be real.", "atoms_in_the_cell": {"Hf": 8, "La": 24, "O": 60, "Sr": 8}, "density_g_per_cm3": 6.443, "youngs_modulus_gpa": 66.432, "mean_coordination": 6.1, "mean_bond_length_angstrom": 2.399, "formation_energy_ev_per_atom": -3.579, "static_dielectric_constant": 21.008, "refractive_index": 2.022, "tauc_gap_ev": 5.031, "bulk_modulus_gpa": 71.406, "shear_modulus_gpa": 24.697, "electronic_dielectric_constant": 3.961, "hse06_gap_between_levels_at_gamma_ev": 4.738, "failures": [], "structure_from_the_learned_potential": {"cubic_cell_side_angstrom": 11.833, "positions_angstrom": {"Hf": [[8.971, 2.136, 0.218], [4.902, 7.023, 1.993], [2.791, 8.865, 8.152], [6.98, 1.692, 6.654], [2.142, 4.132, 2.518], [9.082, 11.459, 10.064], [5.601, 7.578, 6.379], [9.665, 5.958, 9.969]], "La": [[5.763, 6.988, 10.459], [1.238, 11.686, 9.067], [8.059, 9.187, 7.95], [3.592, 1.821, 4.301], [7.139, 1.739, 2.992], [11.345, 8.204, 6.886], [10.123, 0.463, 6.875], [2.845, 8.928, 0.14], [2.393, 5.815, 9.957], [11.73, 5.726, 0.866], [4.237, 2.97, 8.456], [1.093, 2.863, 6.587], [7.906, 9.635, 0.967], [4.971, 3.993, 0.481], [11.53, 5.316, 4.354], [5.534, 11.631, 10.166], [11.252, 8.743, 10.538], [5.732, 4.702, 4.892], [2.859, 7.078, 4.459], [8.401, 5.258, 1.403], [3.027, 1.367, 0.498], [11.354, 8.587, 2.669], [1.393, 10.673, 4.899], [11.682, 3.107, 9.99]], "O": [[1.278, 7.541, 8.472], [3.403, 8.398, 2.532], [4.878, 2.021, 2.162], [3.718, 8.691, 6.398], [9.895, 10.331, 11.68], [1.998, 1.97, 2.549], [10.903, 3.389, 5.383], [4.638, 1.966, 10.604], [9.056, 8.922, 2.822], [6.29, 5.9, 0.96], [0.63, 8.026, 0.635], [9.545, 1.343, 1.875], [5.716, 0.889, 7.984], [10.223, 6.285, 2.705], [7.709, 4.587, 3.633], [3.558, 7.965, 9.82], [7.082, 6.256, 6.139], [9.789, 7.596, 8.831], [0.091, 3.909, 2.369], [1.986, 3.873, 8.679], [7.685, 1.042, 10.827], [8.205, 0.834, 5.194], [7.342, 3.15, 0.892], [2.136, 3.901, 4.596], [7.51, 10.053, 10.357], [2.546, 3.942, 0.507], [0.324, 0.726, 5.486], [6.033, 7.929, 8.292], [7.045, 11.268, 2.448], [10.264, 1.21, 10.767], [10.194, 6.517, 5.802], [9.756, 9.808, 6.267], [5.577, 7.235, 3.96], [9.866, 3.927, 11.729], [6.317, 3.542, 7.218], [5.793, 8.59, 0.992], [7.736, 5.636, 10.284], [3.56, 11.368, 4.401], [4.054, 11.079, 0.229], [11.756, 1.637, 8.206], [0.74, 8.236, 4.752], [10.708, 10.683, 9.04], [11.825, 5.607, 10.381], [8.251, 11.473, 8.194], [1.305, 10.022, 7.264], [3.57, 10.654, 8.792], [1.237, 1.345, 10.916], [5.855, 2.168, 4.943], [1.164, 10.218, 10.856], [0.206, 10.775, 2.846], [4.106, 5.097, 2.75], [9.8, 6.961, 11.779], [3.13, 1.705, 6.71], [9.837, 4.322, 8.858], [6.587, 9.369, 5.977], [8.652, 2.238, 7.516], [3.779, 6.663, 0.269], [4.707, 4.893, 9.981], [1.445, 6.07, 2.814], [4.239, 6.046, 6.094]], "Sr": [[4.794, 10.464, 2.509], [8.188, 10.423, 4.49], [7.563, 3.369, 9.431], [11.394, 1.817, 3.454], [11.639, 11.776, 0.617], [8.327, 7.036, 4.271], [8.995, 4.504, 6.593], [4.609, 11.063, 6.576]]}}, "structure_relaxed_by_dft": {"cubic_cell_side_angstrom": 11.829, "positions_angstrom": {"Hf": [[8.964, 2.126, 0.205], [4.896, 7.023, 1.981], [2.793, 8.867, 8.161], [7.007, 1.658, 6.683], [2.153, 4.12, 2.535], [9.073, 11.439, 10.053], [5.601, 7.575, 6.339], [9.684, 5.948, 9.97]], "La": [[5.787, 6.999, 10.447], [1.268, 11.693, 9.054], [8.047, 9.183, 7.939], [3.58, 1.794, 4.314], [7.125, 1.763, 2.985], [11.333, 8.226, 6.892], [10.135, 0.455, 6.889], [2.848, 8.928, 0.126], [2.406, 5.803, 9.975], [11.749, 5.713, 0.871], [4.243, 2.956, 8.456], [1.099, 2.859, 6.587], [7.892, 9.668, 0.965], [4.972, 4.008, 0.477], [11.53, 5.341, 4.362], [5.534, 11.629, 10.181], [11.271, 8.732, 10.52], [5.708, 4.675, 4.883], [2.867, 7.096, 4.437], [8.405, 5.257, 1.366], [3.018, 1.374, 0.507], [11.331, 8.584, 2.652], [1.384, 10.668, 4.88], [11.685, 3.099, 9.982]], "O": [[1.242, 7.596, 8.535], [3.395, 8.4, 2.508], [4.848, 2.097, 2.183], [3.723, 8.688, 6.405], [9.892, 10.334, 11.678], [1.983, 1.963, 2.558], [10.917, 3.418, 5.396], [4.629, 1.958, 10.613], [9.033, 8.912, 2.806], [6.296, 5.912, 0.972], [0.647, 8.012, 0.628], [9.52, 1.345, 1.876], [5.697, 0.895, 8.012], [10.204, 6.26, 2.714], [7.664, 4.553, 3.612], [3.581, 7.951, 9.808], [7.065, 6.229, 6.114], [9.786, 7.592, 8.825], [0.101, 3.908, 2.392], [1.991, 3.866, 8.681], [7.674, 0.996, 10.848], [8.238, 0.857, 5.197], [7.332, 3.146, 0.854], [2.181, 3.89, 4.612], [7.519, 10.012, 10.318], [2.519, 3.966, 0.514], [0.343, 0.737, 5.471], [6.05, 7.923, 8.263], [7.027, 11.285, 2.46], [10.253, 1.206, 10.746], [10.176, 6.537, 5.793], [9.783, 9.833, 6.246], [5.54, 7.269, 3.968], [9.874, 3.912, 11.715], [6.325, 3.515, 7.214], [5.794, 8.586, 0.96], [7.746, 5.631, 10.306], [3.558, 11.339, 4.399], [4.043, 11.083, 0.255], [11.773, 1.627, 8.202], [0.725, 8.221, 4.752], [10.685, 10.669, 9.013], [11.825, 5.597, 10.376], [8.214, 11.495, 8.177], [1.317, 10.027, 7.256], [3.581, 10.646, 8.802], [1.238, 1.356, 10.914], [5.836, 2.104, 4.975], [1.173, 10.231, 10.854], [0.194, 10.758, 2.837], [4.102, 5.127, 2.756], [9.811, 6.954, 11.777], [3.104, 1.663, 6.739], [9.831, 4.321, 8.847], [6.602, 9.363, 5.957], [8.668, 2.242, 7.538], [3.782, 6.646, 0.267], [4.721, 4.886, 9.972], [1.449, 6.063, 2.818], [4.228, 6.043, 6.083]], "Sr": [[4.797, 10.441, 2.528], [8.205, 10.435, 4.483], [7.55, 3.388, 9.431], [11.341, 1.835, 3.473], [11.643, 11.78, 0.615], [8.316, 7.023, 4.254], [8.986, 4.502, 6.581], [4.604, 11.076, 6.579]]}}, "run_times": ["melt and quench on the learned potential PET-MAD-S 1.6 (with VASP's single points, to correct its pressure), 6 runs (98 to 100 atoms): 9,315 to 23,705 s each on 4 vCPUs (AMD EPYC).", "r²SCAN+rVV10 relaxation in VASP, 6 runs (98 to 100 atoms): 847 to 4,164 s each on 16 vCPUs (AMD EPYC, Intel Xeon).", "r²SCAN response to a field in VASP, 4 runs (98 to 100 atoms): 1,720 to 3,802 s each on 16 vCPUs (AMD EPYC, Intel Xeon).", "r²SCAN+rVV10 force constants in VASP, 4 runs (98 to 100 atoms): 1,375 to 3,470 s each on 16 vCPUs (AMD EPYC, Intel Xeon).", "r²SCAN+rVV10 elastic constants in VASP, 6 runs (98 to 100 atoms): 2,058 to 4,264 s each on 16 vCPUs (AMD EPYC, Intel Xeon).", "HSE06 levels in VASP, 4 runs (98 to 100 atoms): 380 to 560 s each on 16 vCPUs (AMD EPYC, Intel Xeon).", "r²SCAN optical spectrum in VASP, 4 runs (98 to 100 atoms): 1,429 to 2,202 s each on 16 vCPUs (AMD EPYC, Intel Xeon)."]}